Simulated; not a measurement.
{"step": "Ir(MeCp)(cod)* + O* → Ir(cod)* + cyclo[C(CH3)CH(O)CHCHCH]*", "abbreviations": {"MeCp": "methylcyclopentadienyl, C6H7", "cod": "1,5-cyclooctadiene, C8H12"}, "face": "Ir(100)", "about": "Part of a network of reactions for the thermal atomic layer deposition of Ir on itself. The slab was cut from the crystal at rev-vdW-DF2's lattice (a = 3.859 Å), and is 7.7 Å thick, with its lowest 60% of atoms held. In rev-vdW-DF2 its surface energy is 22% above that of the lowest face that was tried, (111). In rev-vdW-DF2's tests of this slab with Cl, CO and an adatom, a finer k-mesh than the energies' moved an energy of adsorption by up to 0.009 eV (0.5%), a wider cell (where the site was the same) by 0.02 eV (0.9%), and more held layers by 0.06 eV (3.3%), where the percentages are of those energies' mean size. This face is as it was cut. A real clean Ir(100) takes on a denser, nearly hexagonal top layer, which many adsorbates undo, and which wasn't calculated.", "method": "Plane-wave PAW DFT in our DFT code. rev-vdW-DF2 made the structures and vibrations, from starts that learned potentials proposed, and r²SCAN+rVV10, optB88-vdW and RPBE are single points on those structures. optB88-vdW is close kin to rev-vdW-DF2, so their agreement shows little, and RPBE has no dispersion, so it binds large fragments too weakly. A star marks what is adsorbed. Each fragment is alone in its cell on a clean face, where a film that grows is crowded and rough. Energies are electronic, with no zero-point energy unless they say so. The slab is Ir125, with its lowest 75 atoms held, in a cell of 1.86 nm² by 30 Å, with a dipole correction. Its k-mesh is 2×2 shifted for structures and 3×3 shifted for energies, which are extrapolated from a Gaussian smearing of 0.2 eV. Each energy had a search for lower electronic states. rev-vdW-DF2's also tested for a magnet, and the other methods have spin only where it found one. Wavenumbers are with the slab held still, so by the reduced mass the stretch of a bond to one of its atoms is too low, by up to about half where that atom is much the lighter. Reactants and products are each at their lowest found, and apart, from runs that aren't among those timed here. For a metal complex that any cycle doses, a whole silane, H2, O2, O3 and N2O, that is only among the forms in which it lands from the gas. Atoms count as bonded within 1.22 times the sum of their covalent radii plus 0.1 Å, and hollows of different stacking aren't told apart.", "search": "The learned potential PET-MAD began 64 scans, and refined the lowest. Another learned potential climbed from 32 copies of the lowest tops. DFT tried 3 of the lowest paths, and a lower one may exist. Moves between sites and conformers are taken to be faster than the step. One calculator jumped between all these structures, which is the likely cause of any warning on its trajectory's energy.", "known_errors": ["Against 15 barriers of small molecules on Ru, Rh, Ir and NiAl, derived from measurements (three are those of functionals that match molecular beams, one of them RPBE), the mean absolute error was 0.41 eV (46% of the mean size) in rev-vdW-DF2, 0.50 (55%) in r²SCAN+rVV10, 0.35 (39%) in optB88-vdW and 0.16 (18%) in RPBE. On average rev-vdW-DF2 put the 7 from the gas 0.56 eV (77%) too low, the 5 splittings on the surface 0.29 eV (31%) too low and the 3 recombinations 0.28 eV (22%) too high. In rev-vdW-DF2, 29 differences between them of over 0.2 eV (0.87 on average) were 58% off, and 86% had the right sign. So rev-vdW-DF2 missed our pass mark (0.2 eV and 25%, with differences under 50% off and 85% right in sign). RPBE met it. Trends between faces are barely tested. No measured case had a halogen, a precursor or a large ligand, or was on Mo or a silicide.", "In all 26 whole reactions that were checked against tabulated enthalpies (of metal halides, carbonyls and RuO₄), all four methods put the way from the gaseous precursor to the film too far uphill, by a mean 1.6 to 1.9 eV a molecule (47% to 57% of the mean size). Their spread doesn't show this error, and how it's shared among the steps is unknown.", "A random 162 steps were searched again on PET-MAD alone, about three times as hard and from another seed. In rev-vdW-DF2 its top was over 0.1 eV lower (about 14% of a typical barrier) in 24, and that much higher in 11. Only 10 of the lower ones were converged saddles that lead to the products, and those were at most 0.5 eV lower.", "As a test of the program alone, VASP made r²SCAN+rVV10 single points on the same structures for 1099 steps of smaller fragments without spin. Its barriers differed from our DFT code's by a mean 0.004 eV (0.6% of their mean size), and by at most 0.03."], "outcome": "On the lowest proposed path DFT couldn't converge this step's saddle, so the barrier is only an estimate, which may be too high or too low. The top is no stationary point: DFT relaxed it with its reacting coordinates held where PET-MAD's path was highest, and with springs on any other bond within the adsorbate that was about to part. ", "reaction_energy_eV": {"rev-vdW-DF2": -3.31, "r²SCAN+rVV10": -3.63, "optB88-vdW": -3.25, "RPBE": -2.52, "range": "1.11 eV, 35% of their mean size (0.38 eV without RPBE)", "signs": "agree"}, "in_rev-vdW-DF2": {"apart": {"Ir(MeCp)(cod)*": "C to 1 Ir (×3)", "O*": "O to 2 Ir", "Ir(cod)*": "Ir to 4 Ir", "cyclo[C(CH3)CH(O)CHCHCH]*": "C to 1 Ir (×4); O to 2 Ir"}, "at_the_top": {"bonds_to_the_slab_Å": {"C6–Ir(s)": [2.19], "C7–Ir(s)": [2.15], "C9–Ir(s)": [2.25], "C11–Ir(s)": [2.28], "O35–Ir(s)": [1.93, 1.94]}, "own_bonds_Å": {"C2–C6": 1.52, "C6–C7": 1.52, "Ir1–C9": 2.38, "C7–C9": 1.51, "Ir1–C11": 2.24, "C9–C11": 1.49, "Ir1–C13": 2.26, "C6–C13": 1.49, "C11–C13": 1.48, "Ir1–C15": 2.12, "Ir1–C17": 2.11, "C15–C17": 1.44, "C17–C19": 1.51, "C19–C22": 1.54, "Ir1–C25": 2.1, "C22–C25": 1.52, "Ir1–C27": 2.1, "C25–C27": 1.44, "C27–C29": 1.51, "C15–C32": 1.52, "C29–C32": 1.54}, "bader_charge_e": -0.6, "bader_charges_e": {"Ir1": 0.51, "C2": 0.02, "C6": -0.08, "C7": -0.11, "C9": -0.23, "C11": -0.2, "C13": -0.2, "C15": -0.09, "C17": -0.07, "C19": 0.05, "C22": 0.05, "C25": -0.06, "C27": -0.07, "C29": 0.06, "C32": 0.05, "O35": -0.79}, "work_function_eV": {"clean": 5.81, "with_it": 4.29}, "d_band_centre_of_the_bonded_atoms_when_clean_eV": -2.03, "largest_move_of_a_slab_atom_Å": 0.15, "structure_Å": "Ir1 0.00 0.00 4.20; C2 1.03 2.91 2.95; H3 0.71 2.81 4.00; H4 0.62 3.85 2.55; H5 2.13 2.98 2.92; C6 0.53 1.74 2.11; C7 -0.96 1.49 2.05; H8 -1.60 2.12 2.69; C9 -1.17 0.00 2.13; H10 -2.08 -0.46 2.53; C11 0.16 -0.68 2.08; H12 0.30 -1.74 2.29; C13 1.15 0.39 2.29; H14 2.23 0.25 2.43; C15 -1.23 0.08 5.94; H16 -2.12 0.68 5.72; C17 -1.21 -1.25 5.40; H18 -2.09 -1.57 4.83; C19 -0.40 -2.39 5.97; H20 -0.88 -2.78 6.89; H21 -0.42 -3.21 5.23; C22 1.07 -2.00 6.25; H23 1.19 -1.66 7.29; H24 1.71 -2.88 6.13; C25 1.55 -0.90 5.30; H26 2.34 -1.21 4.60; C27 1.48 0.50 5.61; H28 2.23 1.14 5.13; C29 0.90 1.06 6.89; H30 1.61 0.91 7.73; H31 0.81 2.15 6.77; C32 -0.48 0.47 7.21; H33 -1.08 1.21 7.77; H34 -0.40 -0.41 7.87; O35 4.06 0.64 1.38; Ir(s) 1.16 2.03 0.04; Ir(s) -1.52 2.00 0.04; Ir(s) -1.56 -0.73 0.04; Ir(s) 1.22 -0.76 0.06; Ir(s) 3.97 -0.82 0.11; Ir(s) 3.97 2.10 0.11"}}, "notes": ["Ir(MeCp)(cod)* is taken as it lands from the gas, with no full bond from its Ir to the slab. A form with one may be much lower, and may be the one in which it lands on another face.", "Whatever has over nine atoms other than H is in a wider cell than the rest. Each energy is taken against its own cell's clean slab.", "In rev-vdW-DF2, r²SCAN+rVV10, optB88-vdW the top lies below the reactants or the products, so the barrier is only the rise to the higher of those."], "run_times": ["a search for a fragment's poses with the learned potential PET-MAD (159 atoms): 2,670 s on 16 vCPUs (Intel Xeon).", "a search for a step's saddles with the learned potential PET-MAD (160 atoms): 7,233 s on 16 vCPUs (Intel Xeon).", "rev-vdW-DF2 search for a saddle and its ends in our DFT code, with the learned potential PET-MAD choosing the steps (160 atoms): 37,897 s on 16 vCPUs (Intel Xeon).", "rev-vdW-DF2 relaxation of a slab in our DFT code (125 atoms): 186 s on 16 vCPUs (Intel Xeon).", "a run of our DFT code that needed more memory, 2 runs (125 to 160 atoms): 231 to 279 s each on 16 vCPUs (AMD EPYC).", "rev-vdW-DF2 single point on a slab in our DFT code, with a search for lower electronic states, 2 runs (125 to 160 atoms): 733 to 959 s each on 32 vCPUs (AMD EPYC, Intel Xeon).", "r²SCAN+rVV10 single point on a slab in our DFT code, with a search for lower electronic states, 2 runs (125 to 160 atoms): 1,051 to 1,307 s each on 16 vCPUs (Intel Xeon).", "optB88-vdW single point on a slab in our DFT code, with a search for lower electronic states, 2 runs (125 to 160 atoms): 213 to 326 s each on 16 vCPUs (AMD EPYC, Intel Xeon).", "RPBE single point on a slab in our DFT code, with a search for lower electronic states, 2 runs (125 to 160 atoms): 152 to 431 s each on 16 vCPUs (AMD EPYC, Intel Xeon).", "rev-vdW-DF2 single point on a slab in our DFT code, with a search for lower electronic states (125 atoms): 294 s on 16 vCPUs (Intel Xeon).", "searches for saddles and their ends with a learned potential, and not DFT (160 atoms): 35 s on one shared H100.", "rev-vdW-DF2 force constants of an adsorbate by finite differences in our DFT code, 6 runs (160 atoms): 2,011 to 7,034 s each on 16 vCPUs (AMD EPYC, Intel Xeon)."]}